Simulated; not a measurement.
{"formula": "Ni2MnSnO6", "space_group": "R3", "property": "infrared spectrum", "method": {"name": "r²SCAN+U (U = 2.4 eV on Ni and 1.7 eV on Mn), from the harmonic vibrations at Γ and the Born charges, with those charges from Berry phases, and with the electronic permittivity in HSE06", "program": "dft", "known_error": "In our tests of r²SCAN on 200 measured infrared and Raman lines of 41 crystals, half of the frequencies were within 1.6% and nine in ten within 7%, soft ones worst, but no intensity was compared with a measurement; none of those tests was on a magnet."}, "notes": ["In our tests HSE06's electronic permittivity was 5% below the measured one in MnO, and 7 to 25% below PBEsol+U's in four oxides.", "By symmetry, the optical modes are 9A + 9E, seen in both Raman and infrared spectra.", "Only a few kinds of bond are examined in naming a mode's motion, so it may also stretch others.", "The lines are at their harmonic, transverse frequencies. Stability away from Γ wasn't calculated. Intensities are areas, averaged over directions and for a mole of the formula as it's written. A relative one has the largest as 100. Brackets give the direction of the field that is absorbed. Only the main shares of the kinetic energy are given.", "The values leave out spin–orbit coupling.", "The remaining notes are on the crystal's structure and ground state.", "In our tests on oxides, the gap in r²SCAN with a U missed measured ones by 0.5 eV on average, and was about as often too wide as too narrow.", "r²SCAN+U can choose the wrong magnetic order, or give one to a crystal that really has none."], "structure": {"cell": {"a": 5.086, "c": 13.675}, "sites": [["Ni", "3a", 0, 0, 0], ["Ni", "3a", 0, 0, 0.4973], ["Mn", "3a", 0, 0, 0.699], ["Sn", "3a", 0, 0, 0.204], ["O", "9b", 0.0331, 0.6931, 0.7674], ["O", "9b", 0.0436, 0.3721, 0.2722]], "relaxed_in": "r²SCAN+U (U = 2.4 eV on Ni and 1.7 eV on Mn)", "starting_structure": "a calculated one from the Alexandria database"}, "values": {"infrared_active_lines": 18, "strongest_line_cm-1": 491, "its_intensity_km_per_mol": 2038, "total_intensity_km_per_mol": 7876, "highest_polar_longitudinal_frequency_cm-1": 709, "lines": [{"frequency_cm-1": 180, "symmetry": "A (∥ c)", "relative_intensity": 1, "raman_active": true, "kinetic_energy": "Ni 55%, Sn 34%"}, {"frequency_cm-1": 216, "symmetry": "E (⊥ c)", "relative_intensity": 5, "raman_active": true, "kinetic_energy": "Sn 46%, Ni 45%"}, {"frequency_cm-1": 238, "symmetry": "A (∥ c)", "relative_intensity": 2, "raman_active": true, "kinetic_energy": "Ni 68%, Sn 16%"}, {"frequency_cm-1": 244, "symmetry": "E (⊥ c)", "relative_intensity": 2, "raman_active": true, "kinetic_energy": "Ni 81%"}, {"frequency_cm-1": 296, "symmetry": "E (⊥ c)", "relative_intensity": 9, "raman_active": true, "kinetic_energy": "O 69%, Mn 15%"}, {"frequency_cm-1": 308, "symmetry": "A (∥ c)", "relative_intensity": 37, "raman_active": true, "kinetic_energy": "O 54%, Ni 30%"}, {"frequency_cm-1": 323, "symmetry": "E (⊥ c)", "relative_intensity": 12, "raman_active": true, "kinetic_energy": "O 58%, Ni 20%, Mn 16%", "motion": "stretches Ni–O"}, {"frequency_cm-1": 367, "symmetry": "E (⊥ c)", "relative_intensity": 4, "raman_active": true, "kinetic_energy": "O 75%, Mn 20%", "motion": "stretches Ni–O"}, {"frequency_cm-1": 385, "symmetry": "A (∥ c)", "relative_intensity": 7, "raman_active": true, "kinetic_energy": "Mn 47%, O 40%"}, {"frequency_cm-1": 420, "symmetry": "A (∥ c)", "relative_intensity": 6, "raman_active": true, "kinetic_energy": "O 90%"}, {"frequency_cm-1": 457, "symmetry": "E (⊥ c)", "relative_intensity": 54, "raman_active": true, "kinetic_energy": "O 85%", "motion": "stretches Ni–O"}, {"frequency_cm-1": 461, "symmetry": "A (∥ c)", "relative_intensity": 26, "raman_active": true, "kinetic_energy": "O 91%", "motion": "stretches Ni–O"}, {"frequency_cm-1": 491, "symmetry": "E (⊥ c)", "relative_intensity": 100, "raman_active": true, "kinetic_energy": "O 88%", "motion": "stretches Ni–O"}, {"frequency_cm-1": 544, "symmetry": "E (⊥ c)", "relative_intensity": 30, "raman_active": true, "kinetic_energy": "O 95%", "motion": "stretches Mn–O"}, {"frequency_cm-1": 548, "symmetry": "A (∥ c)", "relative_intensity": 29, "raman_active": true, "kinetic_energy": "O 97%", "motion": "stretches Ni–O"}, {"frequency_cm-1": 567, "symmetry": "A (∥ c)", "relative_intensity": 28, "raman_active": true, "kinetic_energy": "O 96%", "motion": "stretches Ni–O and Mn–O"}, {"frequency_cm-1": 633, "symmetry": "E (⊥ c)", "relative_intensity": 33, "raman_active": true, "kinetic_energy": "O 96%"}, {"frequency_cm-1": 690, "symmetry": "A (∥ c)", "relative_intensity": 1, "raman_active": true, "kinetic_energy": "O 100%", "motion": "stretches Mn–O"}]}, "ground_state": {"method": "r²SCAN+U", "program": "dft", "energy_above_hull_meV_per_atom": 64, "magnetic_order": "ferrimagnetic"}, "notes_on_the_results": {"notes": ["The Born charges, as means over directions and each element's atoms, are 1.95 for Ni, 4.15 for Mn, 4.90 for Sn and −2.16 for O. A line's dipole needn't follow from the mean Born charges, since their principal values run from 1.46 to 2.25 for Ni and from −3.48 to −1.26 for O."]}, "run_times": {"this_property": ["r²SCAN+U finite-difference Γ-point phonons with their ground state (10 atoms, 162 k-points, spin-polarised): 3.2 min on 16 vCPUs (Intel Xeon).", "r²SCAN+U single point with Berry-phase polarisation (10 atoms, 6×6×6 k-mesh, spin-polarised): 26 s on 4 vCPUs (Intel Xeon).", "r²SCAN+U single point with Berry-phase polarisation, 20 runs (10 atoms, 6×6×6 k-mesh, spin-polarised): 8 to 69 s each on 16 vCPUs, summing to 7.4 min.", "HSE06 single point (10 atoms, 50 k-points, spin-polarised): 9 s on 16 vCPUs (AMD EPYC).", "HSE06 DFPT permittivity and Born charges with their ground state (10 atoms, 50 k-points, further k-points of its own for the field's response, spin-polarised): 3.1 min on 16 vCPUs (Intel Xeon).", "Together these used 3.7 vCPU-hours."]}}